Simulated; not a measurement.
{"formula": "VAgAl", "space_group": "P4/nmm", "property": "orbital make-up of the electronic states", "method": {"name": "r²SCAN, with Löwdin's projections of the states", "program": "our DFT code", "known_error": "In our tests on 61 crystals, our DFT code and VASP agreed within 0.05 eV on a centre and 1 point on a share nine times in ten, but another choice of orbitals often changes a share by 10 to 60% of itself, and typically moves a centre by 0.1 eV, or by 0.3 for an early metal's d and 0.7 for a metal's p."}, "notes": ["Our DFT code projects the states on free atoms' orbitals, made orthogonal by Löwdin's method, and our own script averages over energy, so counts and shares are approximate.", "A shell's centre is the mean energy of the middle 80% of its filled states, over all its element's atoms, and its marks are the means around their 10% and 90% points. Its count includes its share of the bonds, so a formally empty shell has one too.", "Energies are from the Fermi level, and states are counted down to −12 eV, or −17 for V 3d and Al 3p. A shell may have gaps between its marks, so its centre is a mean and needn't be a level. Weight in a distant band can pull a mark far out, and the centre too.", "Densities of states are of both spins, and are converged to about 5%, except beside narrow peaks and in dips. Those at the Fermi level are averaged over about 0.1 eV, so beside a steep edge they take in its tail.", "The rest of the states lies in shells that aren't named, such as most elements' outer s, or in no orbital, as between the atoms. Most metals' empty p shells aren't projected on, so their neighbours' counts and shares take in part of that weight."], "values": {"filled_shells": {"V 3d": {"electrons_per_atom": 4.0, "centre_eV": -1.49, "lower_mark_eV": -3.4, "upper_mark_eV": -0.4}, "Ag 4d": {"electrons_per_atom": 9.8, "centre_eV": -5.4, "lower_mark_eV": -6.6, "upper_mark_eV": -4.1}, "Al 3p": {"electrons_per_atom": 2.5, "centre_eV": -3.39, "lower_mark_eV": -7.0, "upper_mark_eV": -0.8}}, "states_at_the_fermi_level_per_eV_per_atom": 0.41, "mean_states_per_eV_per_atom_in_ranges_from_the_fermi_level": {"−1.5 to 0 eV": 0.76, "−0.3 to 0 eV": 0.46, "0 to 0.3 eV": 0.41, "0 to 1.5 eV": 0.47}, "shares_at_the_fermi_level_percent": {"V 3d": 68, "Al 3p": 15, "Ag 4d": 3, "the rest": 13}, "states_at_the_fermi_level_per_eV_per_atom_of_its_element": {"V 3d": 0.84, "Ag 4d": 0.041, "Al 3p": 0.18}}, "structure": {"origin_choice": 2, "cell": {"a": 3.121, "c": 9.331}, "sites": [["V", "2c", 0.25, 0.25, 0.0599], ["Ag", "2c", 0.25, 0.25, 0.3969], ["Al", "2c", 0.25, 0.25, 0.7721]], "relaxed_in": "r²SCAN", "starting_structure": "a calculated one from the Alexandria database"}, "ground_state": {"method": "r²SCAN", "program": "our DFT code", "energy_above_hull_meV_per_atom": 66, "magnetic_order": "none"}, "notes_on_the_results": {"notes": ["Within 1.5 eV of the Fermi level the density of states, per eV and atom and averaged over about 0.1 eV, is highest (1.17) at −0.95 eV. It stays above half of that from −1.53 to −0.38 eV, which reaches beyond those 1.5 eV. Within 1.5 eV of the Fermi level it is lowest (0.37) at +0.85 eV."]}, "run_times": {"this_property": ["Our DFT code, r²SCAN single point with density of states (6 atoms, 484 k-points, 3,087-point k-mesh for the density of states): 25 s on 4 vCPUs (AMD EPYC)."]}}